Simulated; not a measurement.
{"formula": "Li2ZnGe", "space_group": "F-43m", "property": "relaxed structure and ground state", "method": {"name": "BEEF-vdW", "program": "VASP 6.6.1", "in_general": "The crystal is relaxed with density functional theory in VASP, a plane-wave PAW code, using BEEF-vdW, a nonlocal van der Waals functional that was trained on molecules, solids and surfaces, with spin. DFT starts from a learned potential's guess (PET-MAD or PET-OMat) where that lies near the starting structure, and from the starting structure too where the guess goes far. A few collinear magnetic orders are tried wherever a moment survives, and the relaxation keeps the starting symmetry unless such an order lowers it. All this is at 0 K, for perfectly ordered crystals, without zero-point energy, spin–orbit coupling or a Hubbard U. VASP gives the energies, forces and stresses, and our own optimiser moves the atoms and the cell, with the stress corrected for the finite cutoff."}, "structure": {"cell": {"a": 6.197}, "sites": [["Li", "4a", 0, 0, 0], ["Li", "4c", 0.25, 0.25, 0.25], ["Zn", "4b", 0.5, 0.5, 0.5], ["Ge", "4d", 0.75, 0.75, 0.75]], "relaxed_in": "BEEF-vdW", "starting_structure": "a measured one from the Crystallography Open Database", "before_relaxation": {"space_group": "F-43m", "cell": {"a": 6.114}, "sites": [["Li", "4a", 0, 0, 0], ["Li", "4c", 0.25, 0.25, 0.25], ["Zn", "4b", 0.5, 0.5, 0.5], ["Ge", "4d", 0.75, 0.75, 0.75]]}}, "values": {"volume_Å3_per_atom": 14.88, "density_g_per_cm3": 4.24, "formation_energy_eV_per_atom": -0.306, "band_gap_eV": 0.0, "magnetic_order": "none"}, "measured": ["Measured at an unlisted temperature: a = 6.114 Å (Solid State Sciences 8, 208, 2006; COD 1528672). The relaxed volume is 4.1% larger."], "notes_on_the_results": {"notes": ["Relaxed Li₂ZnGe: space group F-43m, 4 atoms in the primitive cell, 14.88 Å³ per atom, 4.24 g/cm³", "Neighbours: Li1 has 4 Li at 2.68 Å, 4 Ge at 2.68 Å and 6 Zn at 3.10 Å. Li2 has 4 Li at 2.68 Å, 4 Zn at 2.68 Å and 6 Ge at 3.10 Å. Zn has 10 Li (4 at 2.68 and 6 at 3.10 Å) and 4 Ge at 2.68 Å. Ge has 10 Li (4 at 2.68 and 6 at 3.10 Å) and 4 Zn at 2.68 Å.", "Formation energy: −0.306 eV per atom, from bcc Li (space group Im-3m), hcp Zn (space group P6_3/mmc) and Ge (space group Fd-3m).", "Magnetism: no moments survive from a start with parallel spins.", "Band gap (BEEF-vdW): none, or under 0.05 eV, as the valence and conduction bands touch or nearly do. The density of states at the Fermi level, averaged over about 0.1 eV, is 0.03 per eV per atom."]}, "run_times": {"this_calculation": ["VASP, BEEF-vdW single point (4 atoms, 5×5×5 k-mesh, spin-polarised, light settings): 13 s on 16 vCPUs (AMD EPYC).", "The learned potential PET-OMat, finite-difference Hessian to precondition DFT's relaxation, 3 runs (4 atoms): 8 to 9 s each on 4 vCPUs (AMD EPYC), summing to 26 s.", "VASP, BEEF-vdW relaxation, 3 runs (4 atoms, 3 steps): from 25 s (6×6×6 k-mesh) to 52 s (12×12×12 k-mesh) on 16 vCPUs (AMD EPYC), summing to 1.8 min.", "VASP, BEEF-vdW single point with band energies (4 atoms, 9×9×9 k-mesh, bands at 331 k-points): 48 s on 16 vCPUs (AMD EPYC).", "Together these used 47 vCPU-minutes."]}}